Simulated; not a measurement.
{"film": "amorphous In–Ga–Zn oxide (In:Ga:Zn = 1:4:1)", "defect": "an oxygen vacancy", "series": "Oxygen vacancies in amorphous In–Ga–Zn oxide (In:Ga:Zn = 1:4:1), from site to site", "method": "Plane-wave PAW DFT in our DFT code, at the one k-point (¼, ¼, ¼) and at the film's own fixed lattice. r²SCAN found the structures, with the middle of a smooth cutoff at 330 eV in the searches and then at 540 eV. HSE06, DD-PBE0 and HISS are single points at those structures, at 510 eV. DD-PBE0 has 1/ε∞ = 0.294 of exact exchange, by the film's calculated ε∞, and HISS is a double range-separated hybrid. An even number of electrons was relaxed without spin, and then tested for a lower magnetic state in r²SCAN, but in the hybrids only at saddles with a narrow gap. \"HSE06, relaxed\" is no single point, but has each structure converged again in HSE06. At each charge DFT relaxed starting structures about the site, and for a full shell that stayed there a learned potential proposed more. The lowest form at the site was taken, which needn't be the lowest in the cell. Where hops were searched, it then settled, step by step, into any lower minimum that it reaches with its electrons kept, either over less than 0.2 eV or, if that minimum is no hop away, by a way no higher than its lowest hop. Values are for the settled form unless they say otherwise. A vacancy lies at that O site of the perfect film which is left over when all O are matched to those by the least movement, so it can move while trapped electrons stay on some of the same metals. An ionised one often settles at another site, and its main level then includes that move. Annealing, which wasn't done, would let an ionised one find lower sites and the glass close up further about it, and so raise its levels. A formation energy has the Fermi level at the conduction edge, counts O from ½O₂ and H from ½H₂ at rest, and has Kumagai and Oba's correction for a charge's images. A level (q/q′) is the Fermi level at which those charges tie. Levels are counted from the same method's conduction edge in the perfect cell, with its atoms at rest, so a negative one is in the gap and a positive one in the band. That edge is at Γ, from a 2×2×2 mesh. Electrons that spread over more than a quarter of the atoms are the band's, and give no value. Atoms' shares and charges, lengths and harmonic wavenumbers are r²SCAN's. A free energy adds the ideal gas and three modes for each atom that comes or goes, and no other change in the film's vibrations or edges. To see whether the glass itself had relaxed, each full shell's form was undone, with any missing O put back in the best of up to 25 holes. A form one hop away wasn't, and may include such a gain. It's the end of one of the lowest few hops, and others may end lower. In, Ga and Zn count as bonded to O within 2.65, 2.35 and 2.5 Å, and to H within 2.45, 2.2 and 2.25. A bond to O is broken or made if it passes that by 0.15 Å on both sides. Coordinates are in Å from the O, the vacant site, the H or the middle of two H.", "film's_making": "The film is modelled by 8 cubic, periodic and stoichiometric cells of 174 atoms, with no surface and no hydrogen of their own. A learned potential cooled each from a melt, at 10 K/ps from 1,900 to 700 K, at no pressure. r²SCAN relaxed the cells to zero pressure, though a cube keeps a shear stress of about 1 GPa, and aged them: it put a vacancy (neutral, and +2) or a proton at each O, or a hydride beside each metal atom, relaxed, undid that and relaxed again, and kept any form that was over 0.04 eV lower with no O–O or metal–metal bond. A wider search can still find lower ones. A sputtered or ALD film isn't made so, and its structure may differ.", "known_errors": "At 34 sites r²SCAN's search was repeated with twice the effort and another seed. Of their 60 forms, 49 kept their energy within 0.05 eV. Seven came out lower, by up to 0.4 eV (about 30% of r²SCAN's gap), and four higher, by up to 0.75. Forms in five compositions were relaxed again in cells eight times as large, in r²SCAN at the lower cutoff and with no new search. Some bare vacancies then gave their electrons to the band, and fell by 0.4 to 1.5 eV (30% of r²SCAN's gap or more), so the small cell can hold forms that a film wouldn't. They were all three neutral ones whose filled level lay within 0.3 eV of the conduction edge, three of 13 from there to 0.7, and seven of nine at +1 within 0.6, but none of 13 deeper forms. With electrons kept at the defect, 39 levels moved by 0.05 eV (root mean square; 4% of that gap), and 81 formation energies by 0.06, but 20 others, in which more than five atoms move over 0.5 Å, by 0.18 (15%). At the same structures, 16 r²SCAN levels differed in VASP by 0.04 eV, and 40 formation energies by 0.07 (root mean squares; 3 and 5% of the gap). From each method's conduction edge, 29 levels lay on average 0.57 eV higher in r²SCAN than in the RPA with G₀W₀'s edge, and 0.40 higher in HSE06 (19 and 14% of G₀W₀'s gap). DD-PBE0's and HISS's differed from the RPA's by 2 and 5% of it (root mean squares), though their gaps are 17% wider. Where the ionised vacancy barely stays at its site, how far it settles depends on the search. ", "lab_check": "We found no measured thermodynamic level or formation energy of this defect in an amorphous film, so those and their trends with composition are unchecked. In crystalline ZnO, each method makes the vacancy deep, with no stable +1 charge, as is observed. Its filled level's depth there was 32% (1.0 eV) less than its absorption peak's energy in HSE06, which misses our bar of 0.8 eV, and 9 to 11% less in DD-PBE0 and HISS. With no bar set, 53 neutral vacancies' filled levels in amorphous InGaZnO₄ were compared with the mean optical depths of states in two sorts of transistor, which were put down to vacancies only by comparison with DFT. On average HSE06's were 17 and 31% too shallow, DD-PBE0's 36 and 13% too deep, and HISS's within 15%. HSE06's gap of amorphous InGaZnO₄ is 21% under measured ones, and DD-PBE0's and HISS's are 8 to 9% over.", "cell": {"atoms": "In12 Ga48 Zn12 O102", "side_Å": 13.08, "film's_density_g/cm³": 5.53}, "site": "cell 6, site 136 (InGaZn), an O that was chosen at random, apart from its cell's others, but its defect then led to a lower form of the cell, in which it needn't be a typical one", "that_O_in_the_perfect_film": {"its_metals_(and_how_many_O_each_has)": "Ga at 1.84 Å (4 O), In at 2.05 Å (5 O), Zn at 2.06 Å (5 O)", "Bader_charge_e": -1.29, "electron's_potential_energy_over_the_mean_at_O_eV": 0.51, "atoms_within_3.5_Å_xyz": "O 0.00 0.00 0.00; Ga -0.13 -1.36 -1.23; In 0.75 -0.20 1.90; Zn 0.37 1.49 -1.36; O -0.09 -0.06 -2.57; O 0.38 1.90 2.04; O 1.45 -2.37 -1.23; O -1.44 -2.58 -1.03; O 2.15 2.16 -0.79; O 1.81 -2.16 1.52; O -1.14 2.98 -0.30; O 3.23 -0.08 0.72; Ga -1.08 2.78 1.56; Ga 2.88 -1.78 -0.20"}, "cell's_gap_eV": {"r²SCAN": 1.96, "HSE06": 3.12, "DD-PBE0": 4.27, "HISS": 4.1, "HSE06, relaxed": 3.17}, "calculated_static_permittivity_in_the_correction": 11.9, "charges": [{"charge": "+2", "starting_structures": "26, of which 1 went to another place or bonding", "has_settled_at_another_O_site": {"its_metals_(and_how_many_O_each_has)": "Ga at 1.80 Å (4 O), Ga at 1.86 Å (4 O), Zn at 2.02 Å (5 O)", "Bader_charge_e": -1.3, "electron's_potential_energy_over_the_mean_at_O_eV": 0.12}, "from_the_chosen_site_Å": 2.57, "film's_change": {"furthest_move": "O by 1.45 Å", "move_over_0.5_Å": "13 O, 6 Ga, 4 In and 2 Zn", "bonds_broken": "2 In–O, 3 Ga–O and 2 Zn–O", "bonds_made": "3 In–O, 6 Ga–O and 1 Zn–O"}, "atoms_within_3.5_Å_xyz": "O -0.18 0.39 1.36; Zn 0.97 1.67 0.47; Ga 0.28 -1.36 1.81; O 1.82 1.27 -1.31; Ga 1.27 -0.18 -2.28; O -0.42 -0.11 -2.99; In -2.10 1.51 1.59; O 1.88 -2.18 1.15; O 1.06 -2.08 -2.10; O -1.04 -2.59 1.56; O -2.49 2.44 -0.30", "formation_energy_eV": {"r²SCAN": 3.47, "HSE06": 3.85, "DD-PBE0": 4.93, "HISS": 5.17, "HSE06, relaxed": 3.9}, "of_which_the_images'_correction_in_r²SCAN_eV": 0.33, "formation_energy_at_the_chosen_site,_before_it_settles_eV": {"r²SCAN": 3.81, "HSE06": 4.04, "DD-PBE0": 5.05, "HISS": 5.14, "HSE06, relaxed": 4.08}}, {"charge": "+1", "starting_structures": "4, of which 2 gave electrons to the conduction band", "trapped_electrons": {"of_the_highest_filled_level": "Ga with 3 O has 21% (and gains 0.38 e), In with 5 O has 19% (and gains 0.36 e)", "closest_of_those_metals": "Ga–In at 3.01 Å, against 3.45 in the perfect film"}, "film's_change": {"furthest_move": "O by 1.02 Å", "move_over_0.5_Å": "6 O, 1 Ga and 1 Zn", "bonds_broken": "3 Ga–O", "bonds_made": "3 Ga–O and 1 Zn–O"}, "trapped_electrons'_Kohn–Sham_level_eV": {"r²SCAN": -1.49, "HSE06": -2.23, "DD-PBE0": -3.29, "HISS": -2.94, "HSE06, relaxed": -2.14}, "formation_energy_eV": {"r²SCAN": 3.92, "HSE06": 4.12, "DD-PBE0": 4.68, "HISS": 4.9, "HSE06, relaxed": 4.13}, "of_which_the_images'_correction_in_r²SCAN_eV": 0.12}, {"charge": "0", "starting_structures": "28, of which 5 gave electrons to the conduction band", "trapped_electrons": {"of_the_highest_filled_level": "In with 4 O has 18% (and gains 0.62 e), Ga with 3 O has 18% (and gains 0.57 e)", "closest_of_those_metals": "In–Ga at 2.64 Å, against 3.45 in the perfect film"}, "film's_change": {"furthest_move": "O by 1.06 Å", "move_over_0.5_Å": "7 O and 2 Ga", "bonds_broken": "3 Ga–O", "bonds_made": "3 Ga–O and 1 Zn–O"}, "atoms_within_3.5_Å_xyz": "Ga -0.02 -1.30 -0.72; In 0.54 -0.37 1.69; O 0.04 0.10 -2.02; Zn 0.28 1.94 -1.55; O 0.32 1.79 1.78; O 1.50 -2.37 -1.12; O -1.31 -2.55 -1.06; O 2.08 2.15 -0.82; O 3.20 -0.13 0.63; Ga -1.16 2.71 1.43; O -1.19 3.06 -0.41; O 2.00 -2.37 1.58", "trapped_electrons'_Kohn–Sham_level_eV": {"r²SCAN": -1.23, "HSE06": -1.97, "DD-PBE0": -3.0, "HISS": -2.6, "HSE06, relaxed": -2.03}, "formation_energy_eV": {"r²SCAN": 2.94, "HSE06": 2.8, "DD-PBE0": 2.88, "HISS": 3.17, "HSE06, relaxed": 2.78}}], "level_(+2/0)_from_the_conduction_edge_eV": {"r²SCAN": -0.26, "HSE06": -0.52, "DD-PBE0": -1.03, "HISS": -1.0, "HSE06, relaxed": -0.56}, "stable_charge_at_the_conduction_edge,_before_any_hop": {"r²SCAN": "0", "HSE06": "0", "DD-PBE0": "0", "HISS": "0", "HSE06, relaxed": "0"}, "those_methods_agree_on_it": true, "levels_with_every_charge_at_the_chosen_site_eV": {"(+2/0)": {"r²SCAN": -0.43, "HSE06": -0.62, "DD-PBE0": -1.09, "HISS": -0.99, "HSE06, relaxed": -0.65}, "(+2/+1)": {"r²SCAN": 0.11, "HSE06": 0.09, "DD-PBE0": -0.37, "HISS": -0.25, "HSE06, relaxed": 0.04}, "(+1/0)": {"r²SCAN": -0.98, "HSE06": -1.32, "DD-PBE0": -1.81, "HISS": -1.73, "HSE06, relaxed": -1.35}}, "correlation_energy_U_there,_the_second_electron's_level_less_the_first's_eV": {"r²SCAN": -1.08, "HSE06": -1.41, "DD-PBE0": -1.44, "HISS": -1.48, "HSE06, relaxed": -1.39}, "notes": ["Adding this defect and undoing it lowered the cell by 0.08 eV in r²SCAN, so the search began again from the lower cell, in which the chosen O may have moved, and all values are counted from that.", "At charge +2, the film doesn't go back once the defect is undone, but in r²SCAN stays 0.57 eV over where it began.", "At charge +1, the program warns of unconfirmed_state in relaxed HSE06."], "note_on_the_runs": "A run of rough relaxations has up to four, with the time of all and the steps of the longest.", "run_times": ["rough r²SCAN relaxations of a search, in our DFT code, 55 runs (173 to 174 atoms): 74 to 2,652 s each on 4 vCPUs (AMD EPYC, Intel Xeon).", "relaxations with a learned potential, and not DFT, 4 runs (173 atoms): 3 to 9 s each on one shared H100.", "r²SCAN relaxation and single point, in our DFT code, 2 runs (174 atoms): 369 to 720 s each on 8 vCPUs (Intel Xeon).", "rough r²SCAN relaxations of a search, in our DFT code, 25 runs (173 to 174 atoms): 10 to 55 s each on one H100.", "r²SCAN relaxation and single point, in our DFT code, 6 runs (173 to 174 atoms): 13 to 18 s each on one H100.", "single points in HSE06, DD-PBE0, HISS, with the search for lower states, in our DFT code, 5 runs (173 to 174 atoms): 39 to 211 s each on one H100.", "HSE06 relaxation and single point, in our DFT code, 5 runs (173 to 174 atoms): 23 to 85 s each on one H100.", "the molecule O₂ in each method, in our DFT code (2 atoms): 68 s on one H200.", "r²SCAN force constants by finite differences, in our DFT code (174 atoms): 370 s on 8 vCPUs (AMD EPYC 9755).", "single points in r²SCAN, HSE06, DD-PBE0, HISS, with the search for lower states, in our DFT code (174 atoms): 175 s on one H100.", "single points in HSE06, with the search for lower states, in our DFT code (174 atoms): 48 s on one H100."]}